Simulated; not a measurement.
{"property": "cleavage", "host": "Cu3Au", "host_structure": "L1₂", "plane": "(1 1 1)", "series": ["The cleavage of L1₂ Cu3Au", "The cleavage of L1₂ crystals on (1 1 1)"], "definition": "The work of separation is the energy to part the crystal at a cut, per unit area, and so is the sum of the two new faces' energies. The rigid one moves the two sides apart with no atom relaxed, and the traction is its slope with the opening. The cut is the one with the lowest relaxed work that was found in the plane's own cell, and the lowest work also counts any wider cell that was searched. Griffith's toughness is the stress intensity at which a sharp mode-I crack on this plane releases the lowest work, by anisotropic elasticity in plane strain. It is given as a range over the directions of the crack's front. It leaves out lattice trapping and plastic flow, so a ductile metal's real toughness is far higher. The z axis is the plane's normal, so a slab's upper face is (1 1 1).", "method": "r²SCAN in VASP 6.6.1 (a patched build), on 32 atoms that are 17.2 Å thick, in a cell of 5.28 × 5.28 Å at 60°, with about 12.5 Å of vacuum once they're apart. The learned potential PET-MAD ranked 4 cuts of the plane's own cell, and searched the lowest for other forms, in 38 relaxations from shakes and bursts of heat. It searched 1 doubled cell likewise, for reconstructions and stepped cuts, in 129 more. r²SCAN then relaxed the starts that are listed, and every value and structure here is DFT's. No atom was added or removed, and a reconstruction of a longer period would be missed. Proposed forms in which a layer peels off were left out, since in a metastable crystal they begin another phase. So were clean faces on which the search's heat or hard shakes had put an atom on another element's site, or sunk one metal below another, which takes diffusion. The slab's middle, with 8 of its atoms, was held as in the crystal. The rest was relaxed on 36 k-points, and the energy is on 81 k-points, with Methfessel–Paxton smearing of 0.2 eV and, where its faces differ, a dipole correction. A relaxation had that only if the slab has a gap and its two vacuum levels differ by over 1 eV. The closed cell has the same points in the plane, and its cut was opened by lengthening its third vector, with fewer points along that as it opens, which can move the curve's tail by up to 3% of the work. All values are from plane waves to 600 eV and the PAW datasets Cu_GW and Au_sv_GW. Stresses were corrected for the basis's Pulay stress. The clean cells were run without spin. PBEsol, RPBE and r²SCAN+rVV10 repeated the key energies, and the traction at r²SCAN's peak, as single points on its structures, strained to their own lattices, but for r²SCAN+rVV10, which is on r²SCAN's. The other functionals had the starting moments of r²SCAN's magnetic states, and tried no others. Bader's charges are from critic2. Neighbours are listed out to 3.22 Å, or to 1.22 times the nearest one's distance if that is more, and gaps are those on the k-mesh. There is no spin–orbit coupling, zero-point motion or temperature.", "known_errors": "The main method missed its check against published measurements, most of them taken from abstracts or at second hand: Griffith's toughness was off by 64% (1.3 MPa√m) at the median of 12 measured planes of metallic crystals, and too low in 9, as plastic flow adds to the real one, and the order was right in 60% of the pairs whose measurements differ by over 30%. The plane of lowest toughness was one that is seen to cleave most readily in 36 of 47 crystals. In a sample of planes, a finer k-mesh or a thicker slab moved the work by under 1%, but by 3% where a face reconstructs deeply. Single points in a second code, our DFT code, on the same structures gave most works within 2%, and all within about 4%. With dispersion a slab still attracts its images: twice the vacuum raised such functionals' works by up to 0.013 J/m², which is 3% of a layered crystal's. A harder search of the wider cells was then added wherever a wider form competes, except in metallic elements, but such a plane may have a still lower one. The traction is that of the cut of the lowest rigid work, and on the learned potential another cut's peak is over 10% lower in 4% of planes.", "rigid_work_of_separation_J_per_m2": {"r2SCAN": 2.67, "PBEsol": 2.87, "RPBE": 1.849, "r2SCAN+rVV10": 3.28}, "relaxed_work_of_separation_J_per_m2": {"r2SCAN": 2.63, "PBEsol": 2.83, "RPBE": 1.814, "r2SCAN+rVV10": 3.23}, "agreement_on_the_lowest_work": "The methods span 1.42 J/m², or 54% of their mean size.", "peak_traction_GPa": {"r2SCAN": 19.2, "PBEsol": 21.3, "RPBE": 15.0, "r2SCAN+rVV10": 21.3}, "agreement_on_the_traction": "The methods span 6.3 GPa, or 33% of their mean size.", "opening_at_the_peak_r2SCAN_ang": 0.49, "Griffith_toughness_r2SCAN_MPa_sqrt_m": [0.67, 0.68], "stiffness_along_the_normal_r2SCAN_GPa": 263, "cut": {"bonds_broken_in_the_cell": "6 Cu–Cu of 2.64 Å, 6 Cu–Au of 2.64 Å", "outermost_atoms": "3 Cu + 1 Au on both faces", "gap_between_its_atomic_planes_ang": 2.16, "bonds_broken_per_nm2": 49.7, "rigid_work_per_broken_bond_r2SCAN_eV": 0.34}, "perfect_crystal_r2SCAN": {"space_group": "Pm-3m (221)", "conventional_cell_to_which_the_indices_refer": {"a_ang": 3.733}, "atoms": [{"element": "Cu", "neighbours_ang": "8 Cu at 2.639, 4 Au at 2.639", "bader_charge_e": 0.19}, {"element": "Au", "neighbours_ang": "12 Cu at 2.639", "bader_charge_e": -0.57}]}, "rigid_opening_r2SCAN": {"columns": ["opening_ang", "energy_J_per_m2", "traction_GPa"], "rows": ["0 | 0.0 | 0.22", "0.15 | 0.102 | 12.3", "0.3 | 0.332 | 17.8", "0.45 | 0.61 | 19.1", "0.49 | 0.686 | 19.2", "0.6 | 0.892 | 18.8", "0.8 | 1.238 | 16.3", "1.05 | 1.599 | 12.9", "1.4 | 1.972 | 9.58", "1.9 | 2.306 | 5.1", "2.6 | 2.537 | 2.18", "3.6 | 2.643 | 0.51", "apart | 2.674 | –"]}, "starts_on_the_coarser_mesh_r2SCAN": [{"start": "the rigid cut", "work_J_per_m2": 2.63, "ended": "as the one given"}, {"start": "a shake of the best", "work_J_per_m2": 2.63}], "relaxed_slab_r2SCAN": {"work_function_eV": 4.94, "outermost_atoms_of_either_face": [{"element": "Au", "depth_ang": 0.0, "moved_outwards_ang": 0.05, "moved_sideways_ang": 0.0, "neighbours_ang": "6 Cu at 2.642, 3 Cu at 2.682", "bader_charge_e": -0.53}, {"element": "Cu", "depth_ang": 0.11, "moved_outwards_ang": -0.06, "moved_sideways_ang": 0.05, "neighbours_ang": "2 Cu at 2.557, 2 Cu at 2.583, 3 Au at 2.642, 2 Cu at 2.722", "bader_charge_e": 0.15}, {"element": "Cu", "depth_ang": 2.21, "moved_outwards_ang": 0.0, "moved_sideways_ang": 0.0, "neighbours_ang": "2 Cu at 2.583, 4 Cu at 2.634, 3 Au at 2.639, 2 Cu at 2.645, 1 Au at 2.682", "bader_charge_e": 0.21}, {"element": "Au", "depth_ang": 2.23, "moved_outwards_ang": -0.03, "moved_sideways_ang": 0.0, "neighbours_ang": "3 Cu at 2.623, 9 Cu at 2.640", "bader_charge_e": -0.55}], "structure": {"cell_ang": [[5.279, 0.0, 0.0], [2.639, 4.572, 0.0], [0.0, 0.0, 27.6]], "atoms_ang": ["Cu 3.918 0.786 6.307", "Cu 2.639 3.000 6.307", "Cu 1.361 0.786 6.307", "Au 5.279 3.048 6.199", "Cu 6.596 2.287 8.408", "Cu 5.279 4.568 8.408", "Cu 3.962 2.287 8.408", "Au 7.918 4.572 8.431", "Cu 9.244 3.806 10.561", "Cu 7.918 6.102 10.561", "Cu 6.593 3.806 10.561", "Au 10.558 6.095 10.560", "Cu 11.877 5.334 12.715", "Cu 10.558 7.619 12.715", "Cu 9.238 5.334 12.715", "Au 13.197 7.619 12.715", "Cu 14.517 6.857 14.870", "Cu 13.197 9.143 14.870", "Cu 11.877 6.857 14.870", "Au 15.837 9.143 14.870", "Cu 17.151 8.385 17.025", "Cu 15.837 10.660 17.025", "Cu 14.523 8.385 17.025", "Au 18.476 10.667 17.025", "Cu 19.798 9.904 19.178", "Cu 18.476 12.194 19.178", "Cu 17.154 9.904 19.178", "Au 21.115 12.191 19.155", "Cu 22.476 11.405 21.279", "Cu 21.115 13.762 21.279", "Cu 19.755 11.405 21.279", "Au 23.755 13.715 21.387"]}}, "run_times": ["r²SCAN relaxation of the crystal, in VASP (4 atoms): 191 s on 16 vCPUs (AMD EPYC).", "a search of cuts and their faces on the learned potential PET-MAD (32 atoms): 95 s on 16 vCPUs (Intel Xeon).", "r²SCAN relaxation of a slab, in VASP (32 atoms): 969 s on 32 vCPUs (AMD EPYC).", "r²SCAN relaxation of a slab, from a shake, in VASP (32 atoms): 4,098 s on 32 vCPUs (AMD EPYC).", "r²SCAN single point of the closed cell, in VASP (32 atoms): 695 s on 32 vCPUs (Intel Xeon).", "r²SCAN single point of a slab, in VASP, 2 runs (32 atoms): 772 to 875 s each on 32 vCPUs (AMD EPYC).", "r²SCAN single point of a partly opened cut, in VASP, 11 runs (32 atoms): 572 to 1,556 s each on 32 vCPUs (AMD EPYC, Intel Xeon).", "PBEsol relaxation of the crystal, in VASP (4 atoms): 46 s on 16 vCPUs (AMD EPYC).", "PBEsol single point of the closed cell, in VASP (32 atoms): 358 s on 32 vCPUs (AMD EPYC).", "PBEsol single point of a slab, in VASP, 2 runs (32 atoms): 297 to 338 s each on 32 vCPUs (AMD EPYC).", "PBEsol single point of a partly opened cut, in VASP (32 atoms): 1,113 s on 32 vCPUs (AMD EPYC).", "RPBE relaxation of the crystal, in VASP (4 atoms): 59 s on 16 vCPUs (AMD EPYC).", "RPBE single point of the closed cell, in VASP (32 atoms): 564 s on 32 vCPUs (AMD EPYC).", "RPBE single point of a slab, in VASP, 2 runs (32 atoms): 427 to 436 s each on 32 vCPUs (AMD EPYC).", "RPBE single point of a partly opened cut, in VASP (32 atoms): 815 s on 32 vCPUs (Intel Xeon).", "r²SCAN+rVV10 single point of the closed cell, in VASP (32 atoms): 837 s on 32 vCPUs (AMD EPYC).", "r²SCAN+rVV10 single point of a slab, in VASP, 2 runs (32 atoms): 611 to 1,164 s each on 32 vCPUs (AMD EPYC, Intel Xeon).", "r²SCAN+rVV10 single point of a partly opened cut, in VASP (32 atoms): 968 s on 32 vCPUs (AMD EPYC).", "a search of faces in a wider cell on the learned potential PET-MAD (64 atoms): 930 s on 16 vCPUs (AMD EPYC).", "r²SCAN phonons and stiffness of the unstrained crystal, in VASP (32 atoms): 1,603 s on 32 vCPUs (AMD EPYC)."]}